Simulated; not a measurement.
{"formula": "Gd2FeCoSi2", "space_group": "P-4m2", "property": "magnetic ground state among collinear orders", "method": {"name": "r²SCAN", "program": "dft", "known_error": "On metals of V to Ni other than oxides and halides in our tests, it told rightly whether a magnet has a net moment or is an antiferromagnet in 82 of 96, made strong magnets' net moments 14% too large on average, and gave moments to 13 of 22 that have no magnetic order. Its competing phases and elements may have used any of our builds. Put on one zero, their energies agreed within 0.13 meV per atom in nine of ten, but about one magnetic run in fifty ended in another state."}, "notes": ["The moments are spins alone, and a site's is that within a sphere whose radius is about 0.4 of its atom's shortest bond.", "The polarisation is averaged over about 0.1 eV.", "Moments that are too large can reverse the polarisation's sign, as they do in iron.", "r²SCAN puts the magnetic metals Cr, Fe and Co too low in energy beside many of their compounds, so one that has been made can seem unstable, most of all where that element is among its competing phases.", "In our tests r²SCAN made most magnetic metals' net moments too large, a few by over half. A weak moment can be several times too large, and even a large one may not be real."], "caution": "Some of these results are doubtful; see the notes after them.", "structure": {"cell": {"a": 4.029, "c": 6.643}, "sites": [["Gd", "2g", 0, 0.5, 0.3215], ["Fe", "1a", 0, 0, 0], ["Co", "1b", 0.5, 0.5, 0], ["Si", "2g", 0, 0.5, 0.8198]], "relaxed_in": "r²SCAN", "starting_structure": "a calculated one from the Open Quantum Materials Database"}, "values": {"magnetic_order": "ferrimagnetic", "kind_of_order_is_decided_in_this_method": true, "net_moment_μB_per_formula_unit": 14.25, "magnetisation_T": 1.54, "site_moments_μB": {"Gd": 7.14, "Fe": -1.53, "Co": 0.96}, "spin_polarisation_at_fermi_level_percent": 22, "list_of_orders": [{"order": "the ground state's order (spins opposed in all of the Co–Fe pairs at 2.85 Å, none of the Fe–Fe pairs at 6.64 Å, none of the Gd–Gd pairs at 3.71 Å and all of the Fe–Gd pairs at 2.94 Å)", "energy_meV_per_magnetic_atom": 0}, {"order": "Co opposed to Gd and Fe (spins opposed in all of the Co–Fe pairs at 2.85 Å, none of the Fe–Fe pairs at 6.64 Å, none of the Gd–Gd pairs at 3.71 Å and none of the Fe–Gd pairs at 2.94 Å) (1.2 μB on Fe)", "energy_meV_per_magnetic_atom": 13.1}, {"order": "spins opposed in all of the Co–Fe pairs at 2.85 Å, all of the Fe–Fe pairs at 6.64 Å, all of the Gd–Gd pairs at 3.71 Å and all of the Fe–Gd pairs at 2.94 Å", "energy_meV_per_magnetic_atom": 16.2}]}, "ground_state": {"method": "r²SCAN", "program": "dft", "energy_above_hull_meV_per_atom": 59}, "notes_on_the_results": {"notes": ["By their coarse meshes of k-points, the list's energies can be several meV off.", "Fe and Co spins are opposed in all of the Co–Fe pairs at 2.85 Å and in none of the Co–Co pairs at 4.03 Å.", "This is the lowest state found from 17 collinear starts. The list's distances and energies, per Gd or Fe or Co atom, are from rougher runs with fewer k-points, on the structure relaxed from parallel spins. With the two compared states relaxed and with the full k-points, this state lies 80 meV per Gd or Fe or Co atom below parallel spins. The list leaves out further states, from +19.1 up."]}}